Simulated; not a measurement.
{"series": "the step X–Y + H₂O → X–OH + H–Y (X and Y are the bond's own atoms), at the bonds of one interface in a stack of SiO₂ on the polar faces of Al₀.₂₅Ga₀.₇₅N, at interface 1, the metal face, (0001), of Al₀.₂₅Ga₀.₇₅N under SiO₂", "what_changes": "the bond", "about": "These values are gathered from the members' own records, and the series may have further members that aren't given here. A pair of members is compared in the methods that have both. The methods disagree on it if two put it in opposite orders, each by more than any stated margin, and it's otherwise too close to tell if one is within that margin. Signs are counted likewise. A percentage is null where the mean size is within the margin. Agreement between methods doesn't show that they're right.", "quantities": [{"quantity": "the barrier from the start, in eV", "methods_and_checks": ["Plane-wave PAW DFT, with waves that fade out about a cutoff of 510 eV and end at 561, the one k-point (¼, ¼, ¼) and 0.01 eV of Gaussian smearing. A learned potential proposed each route, and r²SCAN and HSE06 each relaxed its ends and its elastic band, unless a member's note says otherwise. The other hybrids are single points on HSE06's path, and the other functionals on r²SCAN's. Each member has its own lowest route, so the partner atoms can differ, as well as what the series changes. A route has a start and an end. Each is this route's own local minimum, with the reactants or the products side by side, and their lowest form can lie well under it. Against 10 measured activation energies of H₂'s reaction with dangling bonds and of the H's loss, with zero-point terms, HSE06 was 0.35 eV off on average (16% of their size). That missed our marks, but beat predicting no change between like cases. The others' mean misses were: HISS 0.36 eV (17%), r²SCAN 0.39 eV (18%). At the Si and Ge of a channel, its barriers counted from H₂ in the gas were on average 0.33 eV too low (21%), and its energies to free an H atom 0.48 eV too high (18%). Some of the measured barriers count from H₂ dissolved in the oxide, which could move that first error by 0.1 eV (6%) either way. Those are all in Si, SiGe, SiC or SiO₂, and no other material's, passivant's or step's energy was checked."], "members": [{"member": "one of the stack's own Al–O bonds, at Al144–O154, 0.1 Å into the amorphous SiO₂ from interface 1, the metal face, (0001), of Al₀.₂₅Ga₀.₇₅N under SiO₂", "note": "In HSE06 and r²SCAN an atom over 5 Å away moves by over 0.4 Å between the ends, so the energies may include a change in the stack itself.", "HSE06": 2.35, "HISS": 2.43, "r²SCAN": 2.39, "r²SCAN+rVV10": 2.39, "RPBE": 2.28}, {"member": "one of the stack's own Si–O bonds, at Si204–O243, 1.6 Å into the amorphous SiO₂ from interface 1, the metal face, (0001), of Al₀.₂₅Ga₀.₇₅N under SiO₂", "note": "In HSE06 the molecule starts bonded to Ga142, 1.20 eV under the separated parts, so the barrier from the start includes freeing it from there. In HSE06 and r²SCAN an atom over 5 Å away moves by over 0.4 Å between the ends, so the energies may include a change in the stack itself.", "HSE06": 1.95, "HISS": 1.98, "r²SCAN": 1.83, "r²SCAN+rVV10": 1.82, "RPBE": 1.85}], "agreement": {"margin": 0.05, "all methods": {"on_each_member's_sign": {"agree": 2, "disagree": 0}, "on_each_pair's_order": {"agree": 1, "disagree": 0}}, "HISS against HSE06": {"on_each_member's_sign": {"agree": 2, "disagree": 0}, "on_each_pair's_order": {"agree": 1, "disagree": 0}, "mean_difference": 0.055, "mean_absolute_difference_as_percent_of_the_mean_size": 2.6, "mean_absolute_difference_in_changes_between_members_as_percent_of_their_mean_size": 12.5}, "r²SCAN against HSE06": {"on_each_member's_sign": {"agree": 2, "disagree": 0}, "on_each_pair's_order": {"agree": 1, "disagree": 0}, "mean_difference": -0.04, "mean_absolute_difference_as_percent_of_the_mean_size": 3.7, "mean_absolute_difference_in_changes_between_members_as_percent_of_their_mean_size": 40.0}, "r²SCAN+rVV10 against HSE06": {"on_each_member's_sign": {"agree": 2, "disagree": 0}, "on_each_pair's_order": {"agree": 1, "disagree": 0}, "mean_difference": -0.045, "mean_absolute_difference_as_percent_of_the_mean_size": 4.0, "mean_absolute_difference_in_changes_between_members_as_percent_of_their_mean_size": 42.5}, "RPBE against HSE06": {"on_each_member's_sign": {"agree": 2, "disagree": 0}, "on_each_pair's_order": {"agree": 1, "disagree": 0}, "mean_difference": -0.085, "mean_absolute_difference_as_percent_of_the_mean_size": 4.0, "mean_absolute_difference_in_changes_between_members_as_percent_of_their_mean_size": 7.5}}}, {"quantity": "the reverse barrier, in eV", "methods_and_checks": ["Plane-wave PAW DFT, with waves that fade out about a cutoff of 510 eV and end at 561, the one k-point (¼, ¼, ¼) and 0.01 eV of Gaussian smearing. A learned potential proposed each route, and r²SCAN and HSE06 each relaxed its ends and its elastic band, unless a member's note says otherwise. The other hybrids are single points on HSE06's path, and the other functionals on r²SCAN's. Each member has its own lowest route, so the partner atoms can differ, as well as what the series changes. A route has a start and an end. Each is this route's own local minimum, with the reactants or the products side by side, and their lowest form can lie well under it. Against 10 measured activation energies of H₂'s reaction with dangling bonds and of the H's loss, with zero-point terms, HSE06 was 0.35 eV off on average (16% of their size). That missed our marks, but beat predicting no change between like cases. The others' mean misses were: HISS 0.36 eV (17%), r²SCAN 0.39 eV (18%). At the Si and Ge of a channel, its barriers counted from H₂ in the gas were on average 0.33 eV too low (21%), and its energies to free an H atom 0.48 eV too high (18%). Some of the measured barriers count from H₂ dissolved in the oxide, which could move that first error by 0.1 eV (6%) either way. Those are all in Si, SiGe, SiC or SiO₂, and no other material's, passivant's or step's energy was checked."], "members": [{"member": "one of the stack's own Al–O bonds, at Al144–O154, 0.1 Å into the amorphous SiO₂ from interface 1, the metal face, (0001), of Al₀.₂₅Ga₀.₇₅N under SiO₂", "note": "In HSE06 and r²SCAN an atom over 5 Å away moves by over 0.4 Å between the ends, so the energies may include a change in the stack itself.", "HSE06": 0.16, "HISS": 0.16, "r²SCAN": 0.15, "r²SCAN+rVV10": 0.15, "RPBE": 0.17}, {"member": "one of the stack's own Si–O bonds, at Si204–O243, 1.6 Å into the amorphous SiO₂ from interface 1, the metal face, (0001), of Al₀.₂₅Ga₀.₇₅N under SiO₂", "note": "In HSE06 the molecule starts bonded to Ga142, 1.20 eV under the separated parts, so the barrier from the start includes freeing it from there. In HSE06 and r²SCAN an atom over 5 Å away moves by over 0.4 Å between the ends, so the energies may include a change in the stack itself.", "HSE06": 3.06, "HISS": 3.13, "r²SCAN": 3.05, "r²SCAN+rVV10": 3.04, "RPBE": 3.04}], "agreement": {"margin": 0.05, "all methods": {"on_each_member's_sign": {"agree": 2, "disagree": 0}, "on_each_pair's_order": {"agree": 1, "disagree": 0}}, "HISS against HSE06": {"on_each_member's_sign": {"agree": 2, "disagree": 0}, "on_each_pair's_order": {"agree": 1, "disagree": 0}, "mean_difference": 0.035, "mean_absolute_difference_as_percent_of_the_mean_size": 2.2, "mean_absolute_difference_in_changes_between_members_as_percent_of_their_mean_size": 2.4}, "r²SCAN against HSE06": {"on_each_member's_sign": {"agree": 2, "disagree": 0}, "on_each_pair's_order": {"agree": 1, "disagree": 0}, "mean_difference": -0.01, "mean_absolute_difference_as_percent_of_the_mean_size": 0.6, "mean_absolute_difference_in_changes_between_members_as_percent_of_their_mean_size": 0.0}, "r²SCAN+rVV10 against HSE06": {"on_each_member's_sign": {"agree": 2, "disagree": 0}, "on_each_pair's_order": {"agree": 1, "disagree": 0}, "mean_difference": -0.015, "mean_absolute_difference_as_percent_of_the_mean_size": 0.9, "mean_absolute_difference_in_changes_between_members_as_percent_of_their_mean_size": 0.3}, "RPBE against HSE06": {"on_each_member's_sign": {"agree": 2, "disagree": 0}, "on_each_pair's_order": {"agree": 1, "disagree": 0}, "mean_difference": -0.005, "mean_absolute_difference_as_percent_of_the_mean_size": 0.9, "mean_absolute_difference_in_changes_between_members_as_percent_of_their_mean_size": 1.0}}}, {"quantity": "the reaction energy, in eV", "methods_and_checks": ["Plane-wave PAW DFT, with waves that fade out about a cutoff of 510 eV and end at 561, the one k-point (¼, ¼, ¼) and 0.01 eV of Gaussian smearing. A learned potential proposed each route, and r²SCAN and HSE06 each relaxed its ends and its elastic band, unless a member's note says otherwise. The other hybrids are single points on HSE06's path, and the other functionals on r²SCAN's. Each member has its own lowest route, so the partner atoms can differ, as well as what the series changes. A route has a start and an end. Each is this route's own local minimum, with the reactants or the products side by side, and their lowest form can lie well under it. Against 10 measured activation energies of H₂'s reaction with dangling bonds and of the H's loss, with zero-point terms, HSE06 was 0.35 eV off on average (16% of their size). That missed our marks, but beat predicting no change between like cases. The others' mean misses were: HISS 0.36 eV (17%), r²SCAN 0.39 eV (18%). At the Si and Ge of a channel, its barriers counted from H₂ in the gas were on average 0.33 eV too low (21%), and its energies to free an H atom 0.48 eV too high (18%). Some of the measured barriers count from H₂ dissolved in the oxide, which could move that first error by 0.1 eV (6%) either way. Those are all in Si, SiGe, SiC or SiO₂, and no other material's, passivant's or step's energy was checked."], "members": [{"member": "one of the stack's own Al–O bonds, at Al144–O154, 0.1 Å into the amorphous SiO₂ from interface 1, the metal face, (0001), of Al₀.₂₅Ga₀.₇₅N under SiO₂", "note": "In HSE06 and r²SCAN an atom over 5 Å away moves by over 0.4 Å between the ends, so the energies may include a change in the stack itself.", "HSE06": 2.19, "HISS": 2.27, "r²SCAN": 2.23, "r²SCAN+rVV10": 2.24, "RPBE": 2.11}, {"member": "one of the stack's own Si–O bonds, at Si204–O243, 1.6 Å into the amorphous SiO₂ from interface 1, the metal face, (0001), of Al₀.₂₅Ga₀.₇₅N under SiO₂", "note": "In HSE06 the molecule starts bonded to Ga142, 1.20 eV under the separated parts, so the barrier from the start includes freeing it from there. In HSE06 and r²SCAN an atom over 5 Å away moves by over 0.4 Å between the ends, so the energies may include a change in the stack itself.", "HSE06": -1.12, "HISS": -1.16, "r²SCAN": -1.22, "r²SCAN+rVV10": -1.22, "RPBE": -1.19}], "agreement": {"margin": 0.05, "all methods": {"on_each_member's_sign": {"agree": 2, "disagree": 0}, "on_each_pair's_order": {"agree": 1, "disagree": 0}}, "HISS against HSE06": {"on_each_member's_sign": {"agree": 2, "disagree": 0}, "on_each_pair's_order": {"agree": 1, "disagree": 0}, "mean_difference": 0.02, "mean_absolute_difference_as_percent_of_the_mean_size": 3.6, "mean_absolute_difference_in_changes_between_members_as_percent_of_their_mean_size": 3.6}, "r²SCAN against HSE06": {"on_each_member's_sign": {"agree": 2, "disagree": 0}, "on_each_pair's_order": {"agree": 1, "disagree": 0}, "mean_difference": -0.03, "mean_absolute_difference_as_percent_of_the_mean_size": 4.2, "mean_absolute_difference_in_changes_between_members_as_percent_of_their_mean_size": 4.2}, "r²SCAN+rVV10 against HSE06": {"on_each_member's_sign": {"agree": 2, "disagree": 0}, "on_each_pair's_order": {"agree": 1, "disagree": 0}, "mean_difference": -0.025, "mean_absolute_difference_as_percent_of_the_mean_size": 4.5, "mean_absolute_difference_in_changes_between_members_as_percent_of_their_mean_size": 4.5}, "RPBE against HSE06": {"on_each_member's_sign": {"agree": 2, "disagree": 0}, "on_each_pair's_order": {"agree": 1, "disagree": 0}, "mean_difference": -0.075, "mean_absolute_difference_as_percent_of_the_mean_size": 4.5, "mean_absolute_difference_in_changes_between_members_as_percent_of_their_mean_size": 0.3}}}, {"quantity": "the top's height over the separated reactants, with the site neutral, any molecule in the gas and any carrier at the band edge of Al₀.₂₅Ga₀.₇₅N, in eV", "methods_and_checks": ["Plane-wave PAW DFT, with waves that fade out about a cutoff of 510 eV and end at 561, the one k-point (¼, ¼, ¼) and 0.01 eV of Gaussian smearing. A learned potential proposed each route, and r²SCAN and HSE06 each relaxed its ends and its elastic band, unless a member's note says otherwise. The other hybrids are single points on HSE06's path, and the other functionals on r²SCAN's. Each member has its own lowest route, so the partner atoms can differ, as well as what the series changes. A route has a start and an end. Each is this route's own local minimum, with the reactants or the products side by side, and their lowest form can lie well under it. Against 10 measured activation energies of H₂'s reaction with dangling bonds and of the H's loss, with zero-point terms, HSE06 was 0.35 eV off on average (16% of their size). That missed our marks, but beat predicting no change between like cases. The others' mean misses were: HISS 0.36 eV (17%), r²SCAN 0.39 eV (18%). At the Si and Ge of a channel, its barriers counted from H₂ in the gas were on average 0.33 eV too low (21%), and its energies to free an H atom 0.48 eV too high (18%). Some of the measured barriers count from H₂ dissolved in the oxide, which could move that first error by 0.1 eV (6%) either way. Those are all in Si, SiGe, SiC or SiO₂, and no other material's, passivant's or step's energy was checked."], "members": [{"member": "one of the stack's own Al–O bonds, at Al144–O154, 0.1 Å into the amorphous SiO₂ from interface 1, the metal face, (0001), of Al₀.₂₅Ga₀.₇₅N under SiO₂", "note": "In HSE06 and r²SCAN an atom over 5 Å away moves by over 0.4 Å between the ends, so the energies may include a change in the stack itself.", "HSE06": 0.24, "HISS": 0.08, "r²SCAN": 0.09, "r²SCAN+rVV10": -0.11, "RPBE": 0.98}, {"member": "one of the stack's own Si–O bonds, at Si204–O243, 1.6 Å into the amorphous SiO₂ from interface 1, the metal face, (0001), of Al₀.₂₅Ga₀.₇₅N under SiO₂", "note": "In HSE06 the molecule starts bonded to Ga142, 1.20 eV under the separated parts, so the barrier from the start includes freeing it from there. In HSE06 and r²SCAN an atom over 5 Å away moves by over 0.4 Å between the ends, so the energies may include a change in the stack itself.", "HSE06": 0.74, "HISS": 0.52, "r²SCAN": 0.57, "r²SCAN+rVV10": 0.35, "RPBE": 1.6}], "agreement": {"margin": 0.05, "all methods": {"on_each_member's_sign": {"agree": 1, "disagree": 1}, "on_each_pair's_order": {"agree": 1, "disagree": 0}}, "HISS against HSE06": {"on_each_member's_sign": {"agree": 2, "disagree": 0}, "on_each_pair's_order": {"agree": 1, "disagree": 0}, "mean_difference": -0.19, "mean_absolute_difference_as_percent_of_the_mean_size": 38.8, "mean_absolute_difference_in_changes_between_members_as_percent_of_their_mean_size": 12.0}, "r²SCAN against HSE06": {"on_each_member's_sign": {"agree": 2, "disagree": 0}, "on_each_pair's_order": {"agree": 1, "disagree": 0}, "mean_difference": -0.16, "mean_absolute_difference_as_percent_of_the_mean_size": 32.7, "mean_absolute_difference_in_changes_between_members_as_percent_of_their_mean_size": 4.0}, "r²SCAN+rVV10 against HSE06": {"on_each_member's_sign": {"agree": 1, "disagree": 1}, "on_each_pair's_order": {"agree": 1, "disagree": 0}, "mean_difference": -0.37, "mean_absolute_difference_as_percent_of_the_mean_size": 75.5, "mean_absolute_difference_in_changes_between_members_as_percent_of_their_mean_size": 8.0}, "RPBE against HSE06": {"on_each_member's_sign": {"agree": 2, "disagree": 0}, "on_each_pair's_order": {"agree": 1, "disagree": 0}, "mean_difference": 0.8, "mean_absolute_difference_as_percent_of_the_mean_size": 163.3, "mean_absolute_difference_in_changes_between_members_as_percent_of_their_mean_size": 24.0}}}]}